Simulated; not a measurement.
{"formula": "C0.969Si0.031", "space_group": "Fd-3m", "property": "random alloy", "of": {"alloy": "C1-xSix", "x": 0.031}, "method": {"name": "r²SCAN on a special quasirandom cell of 130 atoms, at 0 K and without the entropy of mixing; the gap is HSE06's without spin–orbit coupling, self-consistent on one k-point, plus what a dense mesh adds in the end members, and with degenerate band edges averaged", "program": "The DFT code, and icet 4.0 for the arrangement", "known_error": "In our tests on 14 alloys of tetrahedral semiconductors, the gap (with spin–orbit coupling, where that was calculated) was on average 0.2 eV narrower than the measured one (mostly at low temperature)."}, "notes": ["A point with no name holds a band edge of an end member, and in the alloy may lie on a valley's slope.", "In our tests two codes' mixing energies differed by up to 1.3 meV per atom, which here would be 0.04 eV in the interaction parameter.", "The cell holds only 4 Si atoms, so it is a rough stand-in for a random alloy, above all for the bowing.", "The distances are means over each shared site's 4 nearest atoms.", "Coordinates of k are in the reciprocal axes of the conventional cell."], "values": {"band_gap_eV": 4.84, "band_gap_with_spin_orbit_eV": 4.84, "gap_type": "indirect", "valence_top_at": "Γ", "conduction_bottom_at": "near k = (0.72, 0, 0)", "gaps_to_the_conduction_edge_at_other_points_eV": {"near k = (0.86, 0, 0)": 4.93}, "bowing_at_this_x_eV": 11.33, "end_members_gaps_in_this_structure_eV": {"C": 5.3, "Si": 1.14}, "mixing_energy_meV_per_atom": 116.3, "interaction_parameter_eV_per_shared_site": 3.899, "formation_energy_eV_per_atom": 0.226, "density_g_per_cm3": 3.51, "volume_Å3_per_atom": 5.92, "volume_above_vegards_law_percent": 0.0, "mean_nearest_neighbour_distances_Å": {"C–C": 1.56, "C–Si": 1.74}}, "structure": {"origin_choice": 2, "cell": {"a": 3.618}, "sites": [[{"C": 0.969, "Si": 0.031}, "8a", 0.125, 0.125, 0.125]], "relaxed_in": "r²SCAN", "starting_structure": "one between the relaxed C and Si, both begun in the structure of C, which is a measured one from the Crystallography Open Database"}, "ground_state": {"method": "r²SCAN", "program": "dft", "energy_above_hull_meV_per_atom": 244}, "notes_on_the_results": {"notes": ["The bowing is of the gap from Γ to near k = (0.72, 0, 0), which is 5.30 eV in C and 1.22 in Si.", "Among measured and predicted phases the hull is of C in its lowest form and SiC (P6_3mc), and lies 128 meV per atom below the end members in this structure, from which the mixing energy is taken.", "The structure is the supercell's average, in C's symmetry, and the atoms lie up to 0.24 Å from its sites. A learned potential took the relaxation's first steps, and DFT finished it.", "The formation energy is relative to graphite and diamond Si."]}, "run_times": {"this_property": ["r²SCAN single point, 2 runs (2 atoms): 4 s (15×15×15 k-mesh) and 5 s (9×9×9 k-mesh, spin-polarised) on 4 vCPUs (Intel Xeon).", "r²SCAN relaxation (2 atoms, 9×9×9 k-mesh, 6 steps): 5 s on 4 vCPUs (Intel Xeon Platinum 8488C).", "r²SCAN single point with band energies, 2 runs (2 atoms, 9×9×9 k-mesh): 2 s (bands at 146 k-points) and 3 s (bands at 8 k-points) on 4 vCPUs (AMD EPYC 9R45).", "The learned potential PET-MAD, first guess at the structure, which DFT may not use (2 atoms): 17 s on 4 vCPUs (AMD EPYC).", "r²SCAN single point, 4 runs (2 atoms): from 4 s (6×6×6 k-mesh, spin-polarised) to 9 s (520 k-points) on 4 vCPUs (Intel Xeon), summing to 23 s.", "r²SCAN relaxation (2 atoms, 432 k-points, 2 steps): 3 s on 4 vCPUs (Intel Xeon).", "r²SCAN relaxation (130 atoms, 2×2×2 k-mesh, 4 steps): 37 s on 16 vCPUs (Intel Xeon).", "r²SCAN single point with band energies, 4 runs (2 atoms): from 3 s (8×8×8 k-mesh, bands at 8 k-points) to 6 s (8×8×8 k-mesh, bands at 109 k-points) on 4 vCPUs (Intel Xeon), summing to 19 s.", "r²SCAN single point with band energies (130 atoms, 1 k-point, bands at 19 k-points): 43 s on 16 vCPUs (Intel Xeon).", "The learned potential PET-MAD, relaxations of the shaken end members, with the choice of their supercell (130 atoms): 48 s on 4 vCPUs (Intel Xeon).", "HSE06 single point with band energies, 4 runs (2 atoms, bands at 5 k-points): from 3 s (432 k-points) to 10 s (65 k-points) on 16 vCPUs, summing to 19 s.", "icet and the learned potential PET-MAD, search for a special quasirandom structure, and its relaxation to start DFT from (130 atoms): 31 s on 4 vCPUs (Intel Xeon).", "r²SCAN+SOC single point with band energies, 2 runs (2 atoms, 65 k-points, bands at 5 k-points): 5 to 8 s each on 4 vCPUs (Intel Xeon).", "HSE06 single point with unfolded bands (130 atoms, 1 k-point, bands at 4 k-points): 7.7 min on 16 vCPUs (Intel Xeon).", "Together these used 2.7 vCPU-hours.", "Its runs, timed or not, include those on its pure end members."]}}